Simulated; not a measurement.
{"material": "amorphous As₄₄Te₅₆", "family": "selector and phase-change alloys", "design": {"base": "Te", "second": "As", "second_percent": 44, "third": null, "third_percent": 0, "fourth": null, "fourth_percent": 0}, "nominal_atomic_percent": {"As": 44.0, "Te": 56.0}, "method": "One cell of this glass, which learned potentials quenched from the melt and DFT then relaxed. One cell's values scatter about the glass's. The melts were cooled under a load, which was chosen to bring six trial glasses near their measured densities. So fast a quench leaves more disorder than a real glass has, and the composition may really crystallise or unmix. VASP then calculated the cells in r²SCAN+rVV10 at one k-point, without spin. A cell counts as relaxed if no force is over 0.15 eV/Å. A learned potential proposes how the ions follow a strain or a field, and directions in which it slides are pinned. That can leave one cell's modulus a fifth too high. The moduli are Voigt's averages, an upper bound. Neighbours are counted within 0.4 Å of the sum of their covalent radii but not across four-membered rings, and their means are over the atoms. The mean bond length averages each kind of bond's median. The formation energy is from the elements' crystals and molecules, whose runs had their own cutoff and k-meshes, with no correction. The electrons' responses are plain r²SCAN's. The spectrum is of independent electrons on a finer mesh, with the empty bands raised by HSE06's shift. Tauc's line is fitted where α is 100,000 to 400,000 per cm. The index is at 1550 nm, from that spectrum alone. The index leaves out the defects' absorption, below the Tauc gap or under 0.25 eV in r²SCAN. A nearly gapless cell's index can be a fifth from the others'.", "check_against_measurements": {"summary": "Against measurements on chalcogenide films and glasses, this method's mean error, and its root-mean-square error in a change, were: density 3% low and 4% (32 cases, and 1 with no value); Young's modulus 14% low and 20% (32 cases); index 7% high and 11% (18 cases); dielectric constant κ 4% high and 24% (8 cases, and 2 with no value); Tauc gap 22% low and 29% (27 cases). Over amorphous materials of all sorts, they were 1% high and 2% for 50 bond lengths, and 1% high and 13% for 53 coordination numbers. Between like materials the Tauc gap did no better than predicting no change. There were too few cases to judge dielectric constant κ. No formation energy or thermal conductivity was compared.", "properties": {"density": {"bar": "met", "least_change_taken_as_resolved": "10%"}, "Young's modulus": {"bar": "missed, with an error in a change of 20%, against a bar of 13% and 44% for predicting no change", "least_change_taken_as_resolved": "22%"}, "refractive index": {"bar": "missed, with an error in a change of 11%, against a bar of 3.5% and 22% for predicting no change", "least_change_taken_as_resolved": "13%"}, "mean bond length": {"bar": "missed, with an error in a change of 2.7% among films, against a bar of 2% and 22% for predicting no change", "least_change_taken_as_resolved": "4%"}, "mean coordination number": {"bar": "missed, with an error in a change of 13% (15% among films), against a bar of 10% and 69% for predicting no change", "least_change_taken_as_resolved": "17%"}}, "failed": {"Tauc gap, between like materials": "an error in a change of 29%, against a bar of 9% and 24% for predicting no change"}}, "atoms_in_the_cell": {"As": 44, "Te": 56}, "density_g_per_cm3": 5.466, "youngs_modulus_gpa": 18.032, "mean_coordination": 2.44, "mean_bond_length_angstrom": 2.644, "formation_energy_ev_per_atom": 0.123, "bulk_modulus_gpa": 18.794, "shear_modulus_gpa": 6.728, "failures": [], "structure_from_the_learned_potential": {"cubic_cell_side_angstrom": 14.534, "positions_angstrom": {"As": [[9.785, 3.774, 5.499], [3.191, 5.804, 11.763], [1.019, 3.306, 0.443], [3.358, 8.244, 7.706], [2.605, 1.737, 13.87], [11.346, 13.021, 11.302], [3.099, 1.554, 9.895], [3.64, 1.25, 1.506], [11.527, 10.389, 8.378], [7.807, 2.717, 14.094], [10.628, 5.952, 4.594], [3.44, 4.807, 6.807], [7.522, 8.625, 10.223], [1.315, 2.764, 2.886], [9.522, 0.2, 11.324], [10.8, 11.872, 13.452], [3.614, 1.065, 7.535], [13.514, 13.331, 6.511], [7.666, 9.834, 3.982], [11.053, 6.524, 8.647], [8.736, 10.356, 11.516], [7.212, 7.165, 13.562], [2.073, 13.833, 1.692], [6.355, 0.91, 13.075], [0.109, 0.575, 2.567], [12.895, 10.715, 14.144], [7.009, 11.873, 2.754], [3.699, 9.856, 3.851], [9.88, 11.751, 9.741], [10.568, 11.56, 2.296], [1.293, 14.157, 13.905], [8.059, 13.669, 13.009], [3.283, 11.967, 7.473], [0.91, 8.191, 14.038], [8.69, 1.94, 8.324], [14.196, 0.653, 7.971], [1.292, 4.203, 11.857], [5.095, 3.03, 7.315], [9.037, 12.95, 3.694], [11.589, 7.66, 1.888], [5.601, 11.838, 6.571], [12.027, 2.751, 5.926], [11.884, 1.558, 8.105], [4.678, 3.833, 12.199]], "Te": [[5.617, 9.139, 5.533], [13.835, 4.364, 3.635], [11.272, 7.984, 6.205], [14.045, 11.111, 11.803], [5.621, 14.25, 0.8], [7.115, 4.395, 11.203], [8.635, 4.512, 7.796], [5.465, 8.335, 11.907], [13.091, 4.908, 8.186], [6.725, 12.047, 11.464], [9.031, 6.973, 11.623], [5.95, 2.503, 4.894], [7.998, 0.917, 5.994], [12.735, 11.592, 3.749], [1.801, 10.187, 1.171], [13.55, 1.599, 0.339], [10.769, 13.824, 7.423], [4.398, 5.483, 4.372], [12.144, 4.37, 12.795], [11.498, 0.832, 4.165], [2.967, 6.535, 14.3], [8.024, 1.585, 2.001], [4.237, 10.166, 9.236], [13.638, 9.059, 2.979], [11.033, 13.716, 0.771], [1.804, 10.527, 5.602], [1.564, 13.581, 5.339], [1.43, 3.513, 9.315], [10.796, 4.156, 10.35], [2.629, 7.388, 3.431], [13.994, 11.441, 8.276], [1.745, 9.444, 11.887], [9.008, 11.317, 5.76], [1.0, 7.861, 8.847], [7.313, 5.599, 2.269], [1.52, 14.031, 10.365], [14.102, 6.162, 11.89], [4.865, 6.251, 8.5], [0.092, 6.606, 6.495], [5.388, 13.908, 8.577], [10.534, 2.895, 2.415], [13.592, 5.998, 1.356], [5.238, 4.026, 0.207], [8.118, 6.603, 4.751], [5.142, 12.994, 4.24], [12.243, 8.493, 10.057], [10.356, 1.694, 13.283], [8.104, 9.319, 0.31], [3.287, 13.177, 12.386], [0.88, 1.911, 6.034], [4.323, 10.623, 0.181], [5.713, 8.515, 1.516], [8.811, 8.469, 7.542], [6.702, 1.738, 10.089], [9.552, 5.471, 0.659], [11.621, 8.407, 13.848]]}}, "structure_relaxed_by_dft": {"cubic_cell_side_angstrom": 14.693, "positions_angstrom": {"As": [[9.907, 3.782, 5.624], [3.291, 5.978, 12.058], [0.972, 3.323, 0.483], [3.33, 8.361, 7.691], [2.65, 1.757, 14.099], [11.448, 13.043, 11.382], [3.228, 1.57, 10.111], [3.667, 1.332, 1.599], [11.677, 10.367, 8.43], [8.149, 2.548, 14.206], [10.776, 5.892, 4.612], [3.54, 4.902, 6.824], [7.484, 8.755, 10.146], [1.277, 2.783, 2.931], [9.479, 14.622, 11.369], [10.92, 11.851, 13.524], [3.647, 1.085, 7.699], [13.496, 13.586, 6.659], [7.573, 9.939, 4.021], [11.281, 6.529, 8.793], [8.734, 10.419, 11.493], [7.414, 7.238, 13.584], [2.095, 14.032, 1.793], [6.504, 0.857, 13.256], [0.09, 0.578, 2.694], [13.03, 10.705, 14.251], [7.047, 12.055, 2.821], [3.679, 9.733, 3.892], [10.012, 11.773, 9.77], [10.55, 11.783, 2.32], [1.301, 14.358, 14.159], [8.086, 13.635, 13.153], [3.16, 12.061, 7.364], [1.074, 8.379, 14.449], [8.78, 2.068, 8.351], [14.228, 0.697, 8.2], [1.38, 4.341, 12.066], [5.153, 3.072, 7.418], [9.071, 13.084, 3.862], [11.749, 7.667, 1.894], [5.49, 12.033, 6.571], [12.14, 2.815, 6.158], [11.841, 1.602, 8.32], [4.732, 3.932, 12.363]], "Te": [[5.628, 9.15, 5.633], [14.006, 4.414, 3.741], [11.438, 7.943, 6.222], [14.235, 11.123, 11.941], [5.748, 14.557, 0.92], [7.155, 4.438, 11.277], [8.656, 4.621, 7.819], [5.581, 8.457, 12.007], [13.356, 4.953, 8.388], [6.764, 12.169, 11.451], [9.041, 7.112, 11.511], [5.963, 2.574, 4.997], [8.026, 0.98, 6.039], [12.679, 11.697, 3.837], [1.906, 10.435, 1.273], [13.667, 1.653, 0.307], [10.896, 13.981, 7.504], [4.542, 5.502, 4.402], [12.326, 4.592, 13.02], [11.656, 0.885, 4.324], [3.109, 6.608, 14.631], [8.381, 1.362, 1.919], [4.02, 10.341, 9.261], [13.721, 9.244, 2.95], [11.081, 13.776, 0.629], [1.832, 10.531, 5.634], [1.48, 14.412, 5.15], [1.636, 3.607, 9.54], [11.072, 4.242, 10.534], [2.576, 7.29, 3.601], [14.036, 11.678, 8.422], [1.766, 9.409, 12.137], [9.064, 11.311, 5.844], [0.996, 7.978, 8.875], [7.437, 5.592, 2.118], [1.606, 14.242, 10.618], [14.341, 6.29, 12.158], [4.842, 6.375, 8.592], [0.079, 6.65, 6.595], [5.572, 14.133, 8.455], [10.874, 2.763, 2.408], [13.828, 6.075, 1.458], [5.234, 3.991, 0.209], [8.335, 6.746, 4.524], [5.079, 13.113, 4.21], [12.491, 8.532, 10.143], [10.457, 1.674, 13.089], [8.303, 9.336, 0.327], [3.308, 13.351, 12.663], [0.781, 2.109, 6.323], [4.363, 10.849, 0.087], [5.877, 8.838, 1.534], [8.967, 8.485, 7.521], [6.849, 1.783, 10.209], [9.72, 5.527, 0.481], [11.659, 8.427, 14.022]]}}, "run_times": ["melt and quench on a learned NEP in LAMMPS, and an anneal on PET-MAD-S 1.6, 6 runs (100 atoms): 981 to 1,461 s each on 4 vCPUs (AMD EPYC).", "r²SCAN+rVV10 relaxation in VASP, 6 runs (100 atoms): 538 to 1,918 s each on 16 vCPUs (AMD EPYC, Intel Xeon).", "r²SCAN response to a field in VASP, with no result, 3 runs: 68 to 7,917 s each on 16 vCPUs (AMD EPYC, Intel Xeon).", "r²SCAN+rVV10 elastic constants in VASP, 6 runs (100 atoms): 1,079 to 1,540 s each on 16 vCPUs (AMD EPYC, Intel Xeon).", "HSE06 levels in VASP, 4 runs (100 atoms): 178 to 246 s each on 16 vCPUs (AMD EPYC).", "r²SCAN optical spectrum in VASP, 4 runs (100 atoms): 605 to 764 s each on 16 vCPUs (AMD EPYC, Intel Xeon).", "r²SCAN response to a field in VASP (100 atoms): 3,885 s on 16 vCPUs (AMD EPYC)."]}